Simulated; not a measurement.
{"material": "amorphous SiO₂/largely crystalline HfO₂ with an oxide layer of 75% Tm and 25% In", "family": "dipole layers between amorphous silica and largely crystalline hafnia", "design": {"dopant": "Tm", "codopant": "In", "share": 25}, "added_cations_1e14_per_cm2": {"In": 1.81, "Tm": 5.44}, "method": "Learned potentials made this structure. NEP89 quenched the two films, and PET-MAD relaxed them, and then, with every mass set to 25 u, melted the middle of the stack at 5000 K, held it at 3200 K for 4.5 ps, cooled it to 1400 K in 9 ps and then to 100 K, and relaxed it. r²SCAN in our DFT code at 500 eV (PAW, Γ point, dipole correction) then relaxed it for up to 12 steps, towards 0.12 eV/Å. Atoms tagged 0 stayed where the potentials put them, and those tagged 2 moved as one body. The undoped stacks' and crystalline oxides' values were calculated beforehand in our DFT code, with the same PAW files. A threshold shift is the vacuum step of a blank, which is the same stack with a layer of HfO₂, less this stack's. The learned potential is poor for open 4f shells, so it melted Lu in place of Tm, and only the DFT relaxation tells the two apart. There Tm is trivalent, with its 4f electrons held in the core, so their levels are left out of the gap.", "check_against_measurements": "This method missed its check: for six elements, differences between mean shifts were 0.32 V off, where 0.25 was allowed and predicting no change gives 0.44. That supports a large change's direction, and not its size. The other quantities are unchecked. No measured shift was compared for In. No measured shift was compared for Tm.", "limits": "There is no silicon channel, gate metal or fixed charge, and the layer was put at the interface by hand. The potentials have no explicit long-range electrostatics. PET-MAD's energies favour large dipoles more than r²SCAN's do, so it probably exaggerates differences between layers. The slab's free faces can set its gap. The melt's height is fixed by an assumed volume for each oxide, which the added thickness mostly repeats.", "note": "This is one small glass. Its step scatters from glass to glass by 0.6 to 1.2 V, depending on the layer, so only the mean of many is a prediction. A state's shares are as our DFT code divides it among the atoms, and another division would give other shares.", "caution": "Some of these results are doubtful; see the notes after them.", "zero_of_the_shifts": "The blank only adds HfO₂ to HfO₂, which should shift nothing, yet its vacuum step lies 0.26 ± 0.05 V from that of the stack with no layer, for an unknown cause. So the zero of these shifts is unsure by about that much, and those from the blank were mostly more negative than the measured ones. This layer's mean shift is negative from the blank and positive from the stack with no layer, so the calculation doesn't show which way it moves a threshold.", "threshold_shift_of_all_cells_V": {"mean": -0.171, "standard_error": 0.075, "cells": 128, "mean_from_the_stack_with_no_layer": 0.094}, "r2SCAN": {"vacuum_step_hafnia_less_silica_eV": -1.116, "slab_gap_eV": 3.443, "highest_filled_state_shares": {"Si": 0.0, "O": 0.95, "Hf": 0.05, "Tm": 0.0, "In": 0.0}, "lowest_empty_state_shares": {"Si": 0.02, "O": 0.55, "Hf": 0.07, "Tm": 0.06, "In": 0.3}, "threshold_shift_V": -0.663, "largest_force_left_eV_per_angstrom": 0.111, "dopants": {"In": {"effective_coordination_number": 5.24, "oxygen_bond_angstrom": 2.203, "share_of_its_oxygens_on_Si": 0.17, "share_of_its_oxygens_on_Hf": 0.92}, "Tm": {"effective_coordination_number": 4.71, "oxygen_bond_angstrom": 2.18, "share_of_its_oxygens_on_Si": 0.27, "share_of_its_oxygens_on_Hf": 0.77}}, "Si_O_Si_bridges": 44, "oxygens_on_one_Si": 8, "O_O_bonds": 0}, "structure_from_the_learned_potentials": {"cell_angstrom": [10.5, 10.5, 29.0], "elements": "Si O O Si O O O O O O O O O O Si O O O O Si O Si O Si O O O Si O O Si O Si Si O O O O O Si O O Si Si Si Si Si O O O O O O Si Si O O O Si Si Si Si O O O O O O Si Si O O O O O Hf O O Hf Hf O O O Hf Hf O Hf O Hf O O Hf O O O O O O O O O O Hf Hf O Hf O Hf Hf Hf O O Hf O O O O O O O O Hf O O O O O O Hf O O Hf O Hf Hf O Hf O Hf Hf Hf O O O O O Tm O In O O O O O Tm O O Tm Tm Tm O In O Tm", "tags": "01100000110010110111111101010010011001101110101111100110110000110000011012222112121222122211122222122121112111112111221112112121122211112221212211111111111111111111", "positions_angstrom": [[5.218, 5.362, 7.937], [3.118, 4.225, 9.793], [8.664, 3.418, 9.384], [4.324, 3.213, 6.048], [1.137, 1.319, 5.864], [6.629, 0.207, 6.066], [0.399, 10.289, 8.018], [4.559, 6.758, 7.378], [3.435, 1.919, 12.071], [3.814, 0.651, 14.46], [2.836, 3.386, 5.406], [2.194, 7.564, 6.594], [1.039, 8.597, 9.887], [7.838, 1.337, 8.184], [1.767, 3.584, 9.224], [8.931, 5.904, 10.004], [4.456, 1.588, 6.177], [8.984, 8.949, 9.705], [3.656, 9.446, 16.268], [10.072, 5.058, 13.967], [5.232, 5.56, 9.533], [4.098, 10.114, 9.313], [2.886, 0.535, 9.852], [10.023, 0.741, 12.03], [0.028, 6.51, 5.446], [7.122, 3.609, 16.361], [10.154, 7.907, 7.599], [1.73, 7.659, 11.034], [5.563, 3.87, 5.172], [4.366, 4.037, 7.471], [9.459, 6.245, 11.483], [4.326, 9.26, 6.226], [7.028, 4.199, 5.874], [9.506, 4.755, 9.019], [9.793, 9.62, 12.168], [3.38, 8.829, 8.59], [7.637, 2.713, 6.082], [5.02, 10.012, 10.648], [9.283, 1.491, 13.215], [1.472, 2.885, 6.143], [4.325, 5.386, 11.998], [7.276, 9.718, 11.655], [6.202, 0.374, 11.336], [0.607, 7.782, 6.276], [4.407, 1.739, 13.35], [0.201, 0.11, 6.397], [8.629, 8.956, 11.294], [4.79, 3.171, 14.038], [4.218, 5.232, 15.92], [9.365, 5.002, 12.494], [1.151, 0.74, 12.056], [1.792, 2.91, 7.734], [9.182, 0.542, 6.085], [3.875, 5.491, 10.482], [8.223, 1.878, 9.657], [9.522, 5.233, 7.495], [6.846, 1.614, 10.509], [1.387, 2.493, 10.331], [10.381, 8.952, 8.831], [7.81, 1.194, 6.582], [5.103, 0.162, 6.618], [3.623, 8.076, 7.165], [0.579, 4.658, 9.349], [9.393, 1.164, 10.547], [5.194, 0.178, 8.226], [0.514, 9.245, 5.562], [6.644, 5.122, 7.169], [0.252, 3.848, 5.67], [9.777, 5.136, 5.908], [2.26, 1.387, 11.084], [0.469, 6.755, 11.56], [8.309, 4.967, 5.186], [6.21, 1.32, 15.552], [5.391, 8.358, 22.003], [5.392, 5.639, 21.819], [1.894, 6.894, 23.4], [1.894, 5.64, 21.819], [1.171, 10.233, 15.165], [8.189, 2.74, 18.113], [5.389, 1.638, 23.392], [7.071, 9.511, 20.101], [3.639, 0.345, 23.757], [2.756, 7.302, 18.529], [7.14, 9.476, 22.289], [0.142, 4.231, 22.306], [1.888, 3.114, 22.01], [3.908, 7.489, 17.013], [7.138, 2.786, 23.826], [8.888, 1.638, 23.395], [8.891, 3.117, 22.014], [4.082, 1.311, 17.827], [2.561, 0.728, 16.363], [5.795, 9.337, 17.56], [7.14, 8.04, 23.822], [1.884, 0.39, 21.805], [8.895, 5.645, 21.825], [8.888, 0.392, 21.806], [1.893, 8.36, 22.002], [3.609, 9.8, 20.07], [0.139, 2.785, 23.828], [5.389, 0.388, 21.805], [9.273, 3.964, 14.893], [3.641, 4.228, 22.299], [1.66, 5.98, 19.663], [0.214, 4.506, 20.249], [8.186, 5.315, 16.059], [3.643, 8.042, 23.821], [3.128, 3.277, 18.568], [1.854, 0.18, 19.667], [9.076, 5.579, 19.742], [7.037, 1.363, 18.945], [8.932, 4.702, 17.89], [5.392, 6.892, 23.401], [7.835, 7.189, 16.698], [6.956, 5.744, 14.425], [5.11, 3.806, 18.31], [7.138, 0.344, 23.762], [3.644, 5.597, 23.774], [1.845, 4.764, 18.039], [7.358, 6.727, 19.754], [9.595, 1.89, 19.158], [3.642, 9.477, 22.285], [7.271, 4.198, 20.05], [7.857, 9.631, 15.165], [7.142, 5.597, 23.779], [5.455, 6.714, 18.139], [8.892, 8.363, 22.011], [0.116, 9.823, 20.209], [8.805, 0.181, 19.708], [5.392, 3.113, 22.007], [0.149, 5.598, 23.782], [1.888, 1.638, 23.393], [1.223, 0.187, 17.718], [5.616, 5.317, 19.596], [5.71, 9.928, 15.631], [2.205, 2.067, 19.706], [0.143, 9.479, 22.287], [0.136, 0.344, 23.762], [8.894, 6.895, 23.407], [7.222, 8.128, 18.362], [7.141, 4.231, 22.304], [2.519, 7.154, 15.546], [3.639, 2.786, 23.822], [0.146, 8.041, 23.821], [1.131, 4.833, 14.072], [5.44, 8.173, 14.627], [9.799, 10.183, 16.356], [2.36, 8.418, 12.287], [7.643, 7.72, 14.411], [8.433, 7.462, 11.989], [3.6, 4.704, 20.114], [2.842, 6.732, 10.296], [8.975, 1.591, 16.554], [2.714, 2.826, 16.42], [5.062, 2.996, 16.281], [5.762, 0.998, 12.776], [10.456, 6.937, 19.387], [2.562, 8.895, 14.276], [4.98, 5.396, 13.922], [8.053, 2.143, 14.756], [8.819, 9.431, 18.094], [5.333, 0.251, 19.362], [9.545, 6.43, 14.761], [2.114, 5.004, 15.89]]}, "structure_after_r2SCAN": {"cell_angstrom": [10.5, 10.5, 29.0], "elements": "Si O O Si O O O O O O O O O O Si O O O O Si O Si O Si O O O Si O O Si O Si Si O O O O O Si O O Si Si Si Si Si O O O O O O Si Si O O O Si Si Si Si O O O O O O Si Si O O O O O Hf O O Hf Hf O O O Hf Hf O Hf O Hf O O Hf O O O O O O O O O O Hf Hf O Hf O Hf Hf Hf O O Hf O O O O O O O O Hf O O O O O O Hf O O Hf O Hf Hf O Hf O Hf Hf Hf O O O O O Tm O In O O O O O Tm O O Tm Tm Tm O In O Tm", "tags": "01100000110010110111111101010010011001101110101111100110110000110000011012222112121222122211122222122121112111112111221112112121122211112221212211111111111111111111", "positions_angstrom": [[5.218, 5.362, 7.937], [3.161, 4.093, 9.802], [8.727, 3.386, 9.395], [4.324, 3.213, 6.048], [1.137, 1.319, 5.864], [6.629, 0.207, 6.066], [0.399, 10.289, 8.018], [4.559, 6.758, 7.378], [3.456, 1.827, 11.98], [3.748, 0.477, 14.322], [2.836, 3.386, 5.406], [2.194, 7.564, 6.594], [1.046, 8.552, 9.84], [7.838, 1.337, 8.184], [1.77, 3.549, 9.232], [8.957, 5.908, 9.957], [4.456, 1.588, 6.177], [8.976, 8.9, 9.689], [3.525, 9.173, 16.079], [9.994, 4.759, 13.855], [5.232, 5.525, 9.534], [4.094, 10.116, 9.299], [2.863, 0.538, 9.768], [10.037, 0.644, 11.957], [0.028, 6.51, 5.446], [6.998, 3.331, 16.186], [10.154, 7.907, 7.599], [1.756, 7.565, 10.913], [5.563, 3.87, 5.172], [4.366, 4.037, 7.471], [9.493, 6.182, 11.443], [4.326, 9.26, 6.226], [7.028, 4.199, 5.874], [9.54, 4.737, 9.01], [9.806, 9.526, 12.121], [3.38, 8.829, 8.59], [7.637, 2.713, 6.082], [5.007, 10.035, 10.643], [9.238, 1.377, 13.1], [1.472, 2.885, 6.143], [4.236, 5.366, 11.98], [7.265, 9.638, 11.627], [6.232, 0.338, 11.321], [0.607, 7.782, 6.276], [4.365, 1.63, 13.294], [0.201, 0.11, 6.397], [8.62, 8.874, 11.273], [4.7, 3.049, 13.995], [4.134, 5.038, 15.975], [9.373, 4.872, 12.354], [1.161, 0.649, 12.001], [1.792, 2.91, 7.734], [9.182, 0.542, 6.085], [3.859, 5.411, 10.449], [8.264, 1.85, 9.648], [9.522, 5.233, 7.495], [6.904, 1.583, 10.53], [1.343, 2.465, 10.331], [10.381, 8.952, 8.831], [7.81, 1.194, 6.582], [5.103, 0.162, 6.618], [3.623, 8.076, 7.165], [0.614, 4.659, 9.34], [9.437, 1.066, 10.466], [5.194, 0.178, 8.226], [0.514, 9.245, 5.562], [6.644, 5.122, 7.169], [0.252, 3.848, 5.67], [9.777, 5.136, 5.908], [2.242, 1.342, 11.029], [0.497, 6.717, 11.551], [8.309, 4.967, 5.186], [6.071, 1.025, 15.555], [5.225, 7.997, 21.848], [5.226, 5.278, 21.664], [1.728, 6.533, 23.246], [1.727, 5.279, 21.664], [1.073, 9.981, 15.012], [8.068, 2.356, 17.876], [5.223, 1.277, 23.237], [6.911, 9.173, 19.941], [3.473, -0.016, 23.602], [2.513, 6.868, 18.192], [6.974, 9.115, 22.134], [-0.025, 3.87, 22.151], [1.722, 2.752, 21.855], [3.823, 7.169, 16.84], [6.971, 2.424, 23.671], [8.722, 1.277, 23.24], [8.724, 2.756, 21.859], [3.912, 0.991, 17.732], [2.455, 0.46, 16.214], [5.646, 9.015, 17.395], [6.974, 7.679, 23.668], [1.718, 0.029, 21.65], [8.728, 5.283, 21.67], [8.721, 0.03, 21.651], [1.726, 7.999, 21.847], [3.446, 9.428, 19.9], [-0.028, 2.424, 23.673], [5.223, 0.026, 21.65], [9.099, 3.678, 14.686], [3.474, 3.867, 22.144], [1.479, 5.604, 19.5], [0.052, 4.147, 20.1], [8.076, 5.011, 15.917], [3.476, 7.681, 23.666], [2.978, 2.928, 18.46], [1.699, -0.161, 19.509], [8.907, 5.202, 19.588], [6.906, 1.028, 18.788], [8.79, 4.33, 17.734], [5.225, 6.531, 23.246], [7.669, 6.878, 16.548], [6.849, 5.486, 14.287], [4.975, 3.494, 18.207], [6.971, -0.017, 23.607], [3.478, 5.236, 23.619], [1.633, 4.347, 17.922], [7.235, 6.388, 19.59], [9.469, 1.51, 18.934], [3.475, 9.116, 22.13], [7.101, 3.876, 19.939], [7.7, 9.357, 14.998], [6.976, 5.236, 23.624], [5.281, 6.474, 18.096], [8.726, 8.002, 21.856], [-0.036, 9.474, 20.049], [8.658, -0.158, 19.552], [5.225, 2.751, 21.852], [-0.017, 5.236, 23.627], [1.721, 1.277, 23.238], [1.094, -0.108, 17.551], [5.463, 4.996, 19.472], [5.601, 9.644, 15.497], [2.055, 1.722, 19.592], [-0.024, 9.117, 22.132], [-0.03, -0.018, 23.607], [8.728, 6.534, 23.252], [7.074, 7.808, 18.225], [6.974, 3.87, 22.149], [2.582, 6.816, 15.168], [3.472, 2.425, 23.668], [-0.021, 7.68, 23.666], [1.035, 4.447, 13.992], [5.301, 7.829, 14.5], [9.705, 9.919, 16.211], [2.494, 8.346, 12.075], [7.59, 7.434, 14.287], [8.446, 7.376, 11.98], [3.421, 4.368, 19.97], [2.789, 6.596, 10.133], [8.826, 1.301, 16.297], [2.626, 2.564, 16.285], [4.939, 2.767, 16.166], [5.81, 0.959, 12.782], [10.286, 6.554, 19.189], [2.486, 8.667, 14.097], [4.779, 5.559, 13.95], [7.812, 1.898, 14.526], [8.67, 9.122, 17.925], [5.18, -0.076, 19.214], [9.512, 6.124, 14.697], [2.002, 4.72, 15.818]]}, "notes_on_the_results": {"known_limit": "Where our DFT code holds a lanthanide's 4f shell in the core, it uses pslibrary's PAW files with an added f projector. That projector was set by agreement with VASP, so a repeat in VASP isn't wholly independent. "}, "run_times": ["melt and quench of 2 cells with the learned potential PET-MAD, 64 runs (164 atoms): 2,062 to 6,628 s each on 4 vCPUs (AMD EPYC, Intel Xeon).", "r²SCAN relaxation in our DFT code, 128 runs (164 atoms): 166 to 1,168 s each on 16 vCPUs (AMD EPYC, Intel Xeon).", "HSE06 single point in our DFT code, 4 runs (164 atoms): 522 to 1,091 s each on 16 vCPUs (AMD EPYC, Intel Xeon)."]}